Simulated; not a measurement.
{"formula": "Cs3Ce3PuSe8", "space_group": "R-3m", "property": "plasma frequency and Fermi velocity", "method": {"name": "r²SCAN+rVV10", "program": "The DFT code and BoltzTraP2 26.3.1", "known_error": "In our tests on 28 metals, its plasma frequencies missed the measured ones by 13% in the median and were mostly too high, most of all in the magnets Fe and FeSn, at 1.7 and 2.6 times the measured."}, "notes": ["BoltzTraP2 interpolated the bands from 320 irreducible k-points. The sums over the Fermi surface are at 300 K, without spin–orbit coupling, averaged over magnetic domains. The plasma frequency is Drude's, unscreened. All electrons are taken to have one mean free path λ, which isn't calculated. Correlations that make electrons heavier are left out.", "In reality an actinide's 5f bands are much changed by spin–orbit coupling and by correlation, which are left out, so these figures are only a rough guide wherever those bands reach the Fermi level.", "These are the figures of the magnetic order that is given, and can change much with that order.", "Where Ce's 4f states lie at the Fermi level, their correlation can make the real velocity and plasma frequency far lower.", "The remaining notes are on the crystal's structure and ground state.", "r²SCAN leaves the 4f electron of trivalent Ce at the Fermi level, which can make an insulator a metal. A partly filled 4f shell has several states in r²SCAN, and a calculation can end in one that is up to 0.1 eV per atom above the lowest.", "A partly filled 5f shell has several states in r²SCAN, and a calculation can end in one that is up to 0.1 eV per atom above the lowest, with another gap and another ranking of the magnetic orders.", "r²SCAN+rVV10 can give a metal moments that are too large, or that the real one lacks, and can choose the wrong order."], "caution": "Some of these results are doubtful; see the notes after them.", "values": {"plasma_frequency_eV": 0.17, "rms_fermi_velocity_1e5_m_per_s": 0.16, "resistivity_times_mean_free_path_1e-16_ohm_m2": 308, "lowest_plasma_frequency_eV": 0.02, "highest_plasma_frequency_eV": 0.21, "resistivity_times_mean_free_path_along_best_axis_1e-16_ohm_m2": 208, "resistivity_times_mean_free_path_along_worst_axis_1e-16_ohm_m2": null, "spin_polarisation_of_current_percent": 100}, "structure": {"cell": {"a": 8.625, "c": 25.171}, "sites": [["Cs", "9d", 0.5, 0, 0.5], ["Ce", "9e", 0.5, 0, 0], ["Pu", "3a", 0, 0, 0], ["Se", "6c", 0, 0, 0.2703], ["Se", "18h", 0.1661, 0.8339, 0.0616]], "relaxed_in": "r²SCAN+rVV10", "starting_structure": "a calculated one from the Alexandria database"}, "ground_state": {"method": "r²SCAN+rVV10", "program": "dft", "energy_above_hull_meV_per_atom": 13, "magnetic_order": "ferromagnetic", "kind_of_order_is_decided_in_this_method": false}, "notes_on_the_results": {"notes": ["The plasma frequency is 0.21 eV in the ab plane and 0.02 along c, with a root mean square of 0.17.", "The resistivity times λ is 208 × 10⁻¹⁶ Ω m² in the ab plane and 10000 along c, with a harmonic mean of 308. A product of over 999 isn't given as a value, since it is only rough, and the k-mesh's noise can make it far too low.", "The mean plasma frequency is 0.17 eV for the majority spin and 0.00 eV for the minority spin, which add in squares. In these sums the two spins have 1.63 and 0.00 states per eV and atom. With one relaxation time, the current's spin polarisation is 100%, in favour of the majority spin.", "A plasma frequency under 0.2 eV may be mostly the k-mesh's noise.", "The remaining notes are on the crystal's structure and ground state.", "The ground state's moments on plutonium are the spins alone, without the orbital moments that spin–orbit coupling brings. The real moments on plutonium, and their order, may be quite different, or they may vanish.", "The magnetic order is undecided, since the lowest states are too close to rank with confidence.", "The ground state's Fermi level lies less than 0.1 eV below a gap of about 0.5 eV, with 1 hole between them for every 15 atoms. r²SCAN puts the filled 5f levels of plutonium too high and the empty ones too low, which can close a gap, and then makes its magnetic order unreliable."]}, "run_times": {"this_property": ["r²SCAN+rVV10 single point with band energies, 5 runs (15 atoms, 160 k-points, spin-polarised): from 9.3 min (bands at 46 k-points) to 28 min (bands at 320 k-points) on 16 vCPUs, summing to 88 min.", "BoltzTraP2, band interpolation and Boltzmann transport, 3 runs (15 atoms, 4 bands): from 2 s (46 irreducible k-points) to 3 s (320 irreducible k-points) on 4 vCPUs, summing to 7 s.", "Together these used 24 vCPU-hours."]}}